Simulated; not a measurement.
{"formula": "CuGaZrSe3", "space_group": "Cmcm", "property": "effective masses", "method": {"name": "r²SCAN without spin–orbit coupling or phonons, as the bare bands' conductivity masses, averaged over each edge's carriers at 300 K", "program": "The DFT code and BoltzTraP2 26.3.1", "known_error": "In our tests against HSE06 with spin–orbit coupling, r²SCAN's mean masses were 8% off for the electrons of 12 semiconductors and 13% off for the holes of nine, which were mostly too light."}, "notes": ["A carrier's mass is the harmonic mean over directions.", "The distance to the next band is the least at one k-point, among the states within 0.1 eV of the edge.", "Coordinates of k are in the reciprocal axes of the conventional cell.", "The remaining notes are on the crystal's structure and ground state.", "r²SCAN puts Cu's and Ag's filled d levels too high, so such a compound's gap is typically 0.6 to 1.1 eV too narrow, and can close."], "caution": "Some of these results are doubtful; see the notes after them.", "structure": {"cell": {"a": 3.827, "b": 13.729, "c": 10.093}, "sites": [["Cu", "4c", 0, 0.4672, 0.25], ["Ga", "4c", 0, 0.7546, 0.25], ["Zr", "4a", 0, 0, 0], ["Se", "4c", 0, 0.0774, 0.25], ["Se", "8f", 0, 0.3658, 0.0568]], "relaxed_in": "r²SCAN", "starting_structure": "a calculated one from the Alexandria database"}, "values": {"electron_mass_mₑ": 0.64, "electron_masses_by_direction_mₑ": {"along a": 0.23, "along c": 5.2, "along b": 5.9}, "electron_density_of_states_mass_mₑ": 3.5, "effective_density_of_conduction_states_at_300_K_per_cm3": 1.6e+20, "conduction_bottom_at": "zone-boundary point k = (0, 1, 0.5)", "distance_to_the_next_conduction_band_eV": 0.0, "hole_mass_mₑ": 0.5, "hole_masses_by_direction_mₑ": {"along a": 0.33, "along b": 0.63, "along c": 0.74}, "hole_density_of_states_mass_mₑ": 0.74, "effective_density_of_valence_states_at_300_K_per_cm3": 1.6e+19, "valence_top_at": "Γ", "distance_to_the_next_valence_band_eV": 0.01}, "ground_state": {"method": "r²SCAN", "program": "dft", "energy_above_hull_meV_per_atom": 135, "magnetic_order": "none"}, "notes_on_the_results": {"notes": ["The conduction band comes within 0.02 eV of its bottom at Γ too.", "Two bands meet at the conduction bottom, to within 5 meV.", "HSE06 puts a band edge in another valley, so the masses may differ from these."]}, "run_times": {"this_property": ["r²SCAN single point with band energies, 2 runs (12 atoms, 96 k-points): 16 s (bands at 1 k-point) and 18 s (bands at 48 k-points) on 4 vCPUs (AMD EPYC).", "r²SCAN single point with band energies, 5 runs (12 atoms, 96 k-points): from 18 s (bands at 176 k-points) to 26 s (bands at 320 k-points) on 16 vCPUs (AMD EPYC), summing to 1.8 min.", "BoltzTraP2, band interpolation and Boltzmann transport (12 atoms, 6 bands, 702 irreducible k-points): 20 s on 4 vCPUs (AMD EPYC).", "Together these used 32 vCPU-minutes."]}}